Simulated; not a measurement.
{"formula": "BaSnO3", "space_group": "P2_1/c", "property": "relaxed structure and formation energy", "method": {"name": "r²SCAN", "program": "dft", "known_error": "On oxides and halides in our tests, it missed measured formation enthalpies by 0.07 eV per atom and volumes by 1% on average. Its competing phases and elements may have used any of our builds. Put on one zero, their energies agreed within 0.13 meV per atom in nine of ten, but about one magnetic run in fifty ended in another state."}, "notes": ["A learned potential took the relaxation's first steps, and DFT finished it. No distortion of lower symmetry was looked for, except any that an order of spins or orbitals brings, so the crystal may be unstable against one.", "The values with spin–orbit coupling rest on a further run, with no atom moved. All the others leave it out.", "The hull is built from a list of measured and predicted phases of these elements, in the same method. Most of those were relaxed by a learned potential and then loosely by DFT, which in a few left the potential's cell as it was.", "A label such as O1 counts that element's sites, in the structure's order.", "The formation energy is relative to bcc Ba, grey Sn and O₂ molecules.", "The gap in r²SCAN is typically 20 to 30% too narrow, by our tests."], "values": {"formation_energy_eV_per_atom": -2.345, "energy_above_hull_meV_per_atom": 118, "cohesive_energy_eV_per_atom": 5.11, "band_gap_eV": 3.13, "gap_is_direct": true, "least_direct_gap_eV": 3.13, "density_g_per_cm3": 6.67, "volume_Å3_per_atom": 15.14, "magnetic_order": "none", "formation_energy_with_spin_orbit_eV_per_atom": -2.341, "band_gap_with_spin_orbit_eV": 3.12, "least_direct_gap_with_spin_orbit_eV": 3.12, "dimensions_of_bonding": 3, "is_polar": false, "nearest_neighbours_Å": {"Sn–O": 1.99, "Ba–O": 2.58}, "neighbours": {"Ba": "7 O at 2.58 to 3.08 Å [1 more O at 3.27 Å]", "Sn": "6 O at 1.99 to 2.24 Å [SnO₆ octahedron, uneven bonds, angles 78 to 102°]", "O1": "1 Sn at 1.99 Å and 4 Ba at 2.62 to 3.08 Å", "O2": "2 Sn at 2.06 and 2.09 Å (101° apart) and 2 Ba at 2.58 and 2.62 Å", "O3": "3 Sn (1 at 2.13, 1 at 2.18 and 1 at 2.24 Å) and 1 Ba at 2.97 Å"}, "shortest_distances_of_other_pairs_Å": {"Sn–Sn": 3.2, "Ba–Sn": 3.51, "Ba–Ba": 3.54}, "lowest_mixture_of_other_formulas": [{"formula": "Ba4Sn3O10", "space_group": "I4/mmm", "share_of_atoms": 0.85, "formation_energy_eV_per_atom": -2.526, "structure_is_by_analogy": true}, {"formula": "SnO2", "space_group": "P4_2/mnm", "share_of_atoms": 0.15, "formation_energy_eV_per_atom": -1.869, "structure_is_from": "the Materials Project"}], "energy_above_that_mixture_meV_per_atom": 82}, "measured": ["Measured on BaSnO3 (perovskite, Pm-3m): band gap 3.1 eV.", "Measured on BaSnO3 (cubic perovskite, Pm-3m): band gap 3.0 eV (indirect, approximate).", "Measured on BaSnO3 (cubic, Pm-3m): density 7.23 g/cm³ (calculated from lattice constant).", "Measured on BaSnO3 (perovskite type, Pm-3m): density 7.232 g/cm³ (X-ray cell volume).", "Measured on BaSnO3 (cubic, Pm-3m): density 7.24 g/cm³ (298 K).", "Measured on BaSnO3 (Pm-3m): smallest direct gap 3.5 eV (single crystal, onset of direct absorption, approximate, ellipsometry).", "Measured on BaSnO3 (cubic perovskite, Pm-3m): smallest direct gap 3.57 eV (single crystal, 300 K, STEM-EELS).", "Measured on BaSnO3 (cubic perovskite, Pm-3m): smallest direct gap 3.1 eV (single crystal, optical transmission).", "Measured on BaSnO3 (Pm-3m): volume 13.87 Å³/atom (diffraction)."], "structure": {"cell": {"a": 7.076, "b": 5.537, "c": 7.797, "beta": 97.66}, "sites": [["Ba", "4e", 0.1207, 0.2304, 0.1743], ["Sn", "4e", 0.4173, 0.7428, 0.5722], ["O", "4e", 0.1456, 0.6876, 0.0939], ["O", "4e", 0.3254, 0.0788, 0.9463], ["O", "4e", 0.4466, 0.5674, 0.8327]], "relaxed_in": "r²SCAN", "before_relaxation": {"source": "a calculated one from the Alexandria database", "space_group": "P2_1/c", "cell": {"a": 7.114, "b": 5.643, "c": 7.966, "beta": 97.42}, "sites": [["Ba", "4e", 0.1233, 0.236, 0.1726], ["Sn", "4e", 0.4164, 0.7427, 0.5702], ["O", "4e", 0.1429, 0.6921, 0.0959], ["O", "4e", 0.3246, 0.0782, 0.9456], ["O", "4e", 0.4461, 0.5655, 0.8338]]}}, "notes_on_the_results": {"notes": ["Through its 7 O, Ba shares a face with 1 Sn, edges with 6 Ba and 1 Sn, and corners with 2 Ba and 6 Sn. Through its 6 O, Sn shares a face with 1 Ba, edges with 1 Ba and 2 Sn, and corners with 6 Ba and 4 Sn (Sn–O–Sn 124 to 132°).", "The crystal lies 118 meV per atom above another structure of this formula, a measured one (COD 1538370) in space group Pm-3m. That structure has a formation energy of −2.463 eV per atom and 14.1 Å³ per atom, and is listed with 5 atoms in its primitive cell. On its own mesh of k-points, that structure's gap is 1.6 eV in r²SCAN.", "No moments survive from a start with parallel spins.", "The band gap is direct, at Γ."]}, "run_times": {"relaxation_and_ground_state": ["The learned potential PET-MAD, first guess at the structure, which DFT may not use (20 atoms): 13 s on 4 vCPUs (AMD EPYC).", "r²SCAN single point, 2 runs (20 atoms): 9 s (24 k-points) and 16 s (36 k-points, spin-polarised) on 4 vCPUs (AMD EPYC).", "r²SCAN single point (20 atoms, 144 k-points): 12 s on 16 vCPUs (AMD EPYC).", "r²SCAN relaxation (20 atoms, 36 k-points, 5 steps): 9 s on 16 vCPUs (AMD EPYC).", "r²SCAN single point with band energies (20 atoms, 36 k-points, bands at 91 k-points): 15 s on 16 vCPUs (AMD EPYC).", "r²SCAN single point with band energies (20 atoms, 36 k-points, bands at 5 k-points): 12 s on 4 vCPUs (AMD EPYC).", "r²SCAN+SOC single point with band energies (20 atoms, 24 k-points, bands at 13 k-points): 15 s on 16 vCPUs (AMD EPYC).", "Together these used 17 vCPU-minutes."]}}